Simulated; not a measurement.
{"formula": "PbTaSbO6", "space_group": "P-31c", "property": "Mössbauer parameters", "of": {"nucleus": "121Sb"}, "method": {"name": "r²SCAN", "program": "dft", "known_error": "In our tests its isomer shifts missed 16 measured ones by 0.5 mm/s on average, and its quadrupole couplings missed 83 measured ones of various elements, three of them Sb's, by 10% in the median."}, "notes": ["The parameters are for atoms at rest. Velocities are for the γ ray of 37.13 keV. The coupling is eQVzz, for the ground level's tabulated quadrupole moment Q of −543 mb (Stone, IAEA, INDC(NDS)-0833, 2021).", "The isomer shift is against InSb, from the density at the nucleus by a straight line that is fitted to the measured shifts of 16 sites. In our tests that line put InSb itself at +0.47 mm/s, and not at zero. How well it ranks similar crystals hasn't been tested.", "Spin–orbit coupling is left out, which can move the gradients at and beside Pb, Ta and Sb. In our tests it moved some heavy elements' by next to nothing, and Bi's in Bi₂Se₃ by over half.", "The remaining notes are on the crystal's structure and ground state.", "The gap in r²SCAN is typically 20 to 30% too narrow, by our tests."], "values": {"sites": {"Sb": {"isomer_shift_mm_per_s": 7.97, "quadrupole_coupling_mm_per_s": -0.66, "Vzz_1e21_V_per_m2": 1.51, "asymmetry": 0, "Vzz_axis": "along c"}}}, "structure": {"cell": {"a": 5.351, "c": 10.65}, "sites": [["Pb", "2b", 0, 0, 0], ["Ta", "2c", "1/3", "2/3", 0.25], ["Sb", "2d", "2/3", "1/3", 0.25], ["O", "12i", -0.0007, 0.3839, 0.147]], "relaxed_in": "r²SCAN", "starting_structure": "a calculated one from the Alexandria database"}, "ground_state": {"method": "r²SCAN", "program": "dft", "energy_above_hull_meV_per_atom": 51, "magnetic_order": "none"}, "notes_on_the_results": {"notes": ["By Löwdin's projections, Sb's valence shell holds 0.99 s and 1.75 p electrons, of which the p orbital along the axis of Vzz holds 0.58 electrons, and the two across it 0.59 each on average. These counts move charge from anions to cations, so they compare only between sites with like neighbours, and to about 0.03 electron. In our tests an imbalance of under 0.2 electron followed the gradient poorly. In a few test crystals an s electron was worth about −19 mm/s of shift, and a p electron +1."]}, "run_times": {"this_property": ["r²SCAN single point with electric field gradients (18 atoms, 196 k-points): 19 s on 4 vCPUs (Intel Xeon).", "r²SCAN single point (18 atoms, 196 k-points): 29 s on 4 vCPUs (Intel Xeon).", "Together these used 3.2 vCPU-minutes."]}}